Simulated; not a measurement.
{"series": "Loss of X from PtX4 as a radical, in the gas", "what_changes": "the ligand X", "about": "These values are gathered from the members' own records, and the series may have further members that aren't given here. A pair of members is compared in the methods that have both. The methods disagree on it if two put it in opposite orders, each by more than any stated margin, and it's otherwise too close to tell if one is within that margin. Signs are counted likewise. A percentage is null where the mean size is within the margin. Agreement between methods doesn't show that they're right.", "quantities": [{"quantity": "the reaction's enthalpy at 298 K, in kJ/mol", "methods_and_checks": ["Single points, in Gaussian bases, on PBE0-D3(BJ) structures, with shared vibrational and spin–orbit terms. CCSD(T) is in a triple-zeta basis, with MP2's correction to quadruple zeta. A member may never have been made. The check that follows covers only the members that are marked as within it. On 30 measured transition metals' bond enthalpies (nearly all to F, Cl or methyl, and none of them to Zr or Hf), ωB97M-V is off by a mean of 18 kJ/mol (4.8%), and passes the marks that were set beforehand."], "members": [{"member": "PtF4 (X = F)", "note": "PtF4 has a degenerate ground state, whose spin–orbit lowering (about 20 kJ/mol to first order) is treated only roughly, and may be missed in part or wholly. Every method shares that error. The DFT code warned of PtF4 in CCSD(T) (reference not lowest), so that method's value is less sure.", "ωB97M-V": 269.2, "PBE0-D3(BJ)": 287.7, "r²SCAN-D4": 337.5, "ωB97M(2)": 277.5, "CCSD(T)": 269.8}, {"member": "PtCl4 (X = Cl)", "note": "CCSD(T) is unsure for PtCl4, whose T1 diagnostic is 0.043. The DFT code warned of PtCl4 in CCSD(T) (reference not lowest), so that method's value is less sure.", "ωB97M-V": 165.3, "PBE0-D3(BJ)": 192.0, "r²SCAN-D4": 220.6, "ωB97M(2)": 176.7, "CCSD(T)": 163.6}, {"member": "PtBr4 (X = Br)", "note": "In ωB97M-V the broken-symmetry singlet (a mixture of spins, with ⟨S²⟩ = 1.02 in ωB97M-V) of PtBr4 is only 8 kJ/mol higher, which is too little to be sure of its spin. The DFT code warned of PtBr4 in CCSD(T) (large singles, reference not lowest), so that method's value is less sure.", "ωB97M-V": 122.3, "PBE0-D3(BJ)": 160.4, "r²SCAN-D4": 184.3, "ωB97M(2)": 147.3, "CCSD(T)": 135.4}, {"member": "PtI4 (X = I)", "note": "In ωB97M-V, PtI4 is a mixture of spins (⟨S²⟩ is 1.02, against 0.00 for a pure singlet), and its energy isn't corrected for that. The DFT code warned of PtI4 in ωB97M-V (changed spin), so that method's value is less sure. The DFT code warned of PtI4 in ωB97M(2) (changed spin), so that method's value is less sure. The DFT code warned of PtI4 in r²SCAN-D4 (changed spin), so that method's value is less sure. Its own record has more doubts.", "ωB97M-V": 123.8, "PBE0-D3(BJ)": 144.3, "r²SCAN-D4": 145.3, "ωB97M(2)": 124.8}], "agreement": {"margin": 4.0, "all methods": {"on_each_member's_sign": {"agree": 4, "disagree": 0}, "on_each_pair's_order": {"agree": 5, "disagree": 0, "too_close_to_tell": 1}}, "PBE0-D3(BJ) against ωB97M-V": {"on_each_member's_sign": {"agree": 4, "disagree": 0}, "on_each_pair's_order": {"agree": 5, "disagree": 0, "too_close_to_tell": 1}, "mean_difference": 26.0, "mean_absolute_difference_as_percent_of_the_mean_size": 15.3, "mean_absolute_difference_in_changes_between_members_as_percent_of_their_mean_size": 13.5}, "r²SCAN-D4 against ωB97M-V": {"on_each_member's_sign": {"agree": 4, "disagree": 0}, "on_each_pair's_order": {"agree": 5, "disagree": 0, "too_close_to_tell": 1}, "mean_difference": 51.8, "mean_absolute_difference_as_percent_of_the_mean_size": 30.4, "mean_absolute_difference_in_changes_between_members_as_percent_of_their_mean_size": 30.5}, "ωB97M(2) against ωB97M-V": {"on_each_member's_sign": {"agree": 4, "disagree": 0}, "on_each_pair's_order": {"agree": 5, "disagree": 0, "too_close_to_tell": 1}, "mean_difference": 11.4, "mean_absolute_difference_as_percent_of_the_mean_size": 6.7, "mean_absolute_difference_in_changes_between_members_as_percent_of_their_mean_size": 15.6}, "CCSD(T) against ωB97M-V": {"on_each_member's_sign": {"agree": 3, "disagree": 0}, "on_each_pair's_order": {"agree": 3, "disagree": 0}, "mean_difference": 4.0, "mean_absolute_difference_as_percent_of_the_mean_size": 2.8, "mean_absolute_difference_in_changes_between_members_as_percent_of_their_mean_size": 10.1}}}, {"quantity": "the length of the bond that breaks, in Å", "methods_and_checks": ["Relaxed in PBE0-D3(BJ), in the DFT code. On 33 measured gas-phase bond lengths, PBE0-D3(BJ) is off by a mean of 0.009 Å (0.5%), and passes the marks that were set beforehand."], "members": [{"member": "PtF4 (X = F)", "PBE0-D3(BJ)": 1.865}, {"member": "PtCl4 (X = Cl)", "PBE0-D3(BJ)": 2.221}, {"member": "PtBr4 (X = Br)", "PBE0-D3(BJ)": 2.367}, {"member": "PtI4 (X = I)", "PBE0-D3(BJ)": 2.591}]}]}